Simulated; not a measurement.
{"formula": "BaZn2In2", "space_group": "P4/nmm", "property": "orbital make-up of the electronic states", "method": {"name": "r²SCAN, with Löwdin's projections of the states", "program": "our DFT code", "known_error": "In our tests on 61 crystals, our DFT code and VASP agreed within 0.05 eV on a centre and 1 point on a share nine times in ten, but another choice of orbitals often changes a share by 10 to 60% of itself, and typically moves a centre by 0.1 eV, or by 0.3 for an early metal's d and 0.7 for a metal's p."}, "notes": ["Our DFT code projects the states on free atoms' orbitals, made orthogonal by Löwdin's method, and our own script averages over energy, so counts and shares are approximate.", "A shell's centre is the mean energy of the middle 80% of its filled states, over all its element's atoms, and its marks are the means around their 10% and 90% points. Its count includes its share of the bonds, so a formally empty shell has one too.", "In our tests against measurement (in arXiv:1505.05245 and arXiv:2007.11150), r²SCAN put the d states of Zn and Cd 1.6 to 3.2 eV too high.", "Energies are from the Fermi level, and states are counted down to −17 eV. A shell may have gaps between its marks, so its centre is a mean and needn't be a level. Weight in a distant band can pull a mark far out, and the centre too.", "Densities of states are of both spins, and are converged to about 5%, except beside narrow peaks and in dips. Those at the Fermi level are averaged over about 0.1 eV, so beside a steep edge they take in its tail.", "The rest of the states lies in shells that aren't named, such as most elements' outer s, or in no orbital, as between the atoms. Most metals' empty p shells aren't projected on, so their neighbours' counts and shares take in part of that weight.", "The empty d shell of Ba is projected on for the shares, and not for the counts.", "The d shell of Ba is wide enough to take in part of the neighbours' states, so its weight at the Fermi level can be too high.", "These states are calculated without spin–orbit coupling, which would split Ba 5p and In 5p."], "caution": "The crystal's structure or ground state is in some doubt; see the notes after the results.", "structure": {"origin_choice": 2, "cell": {"a": 4.711, "c": 11.489}, "sites": [["Ba", "2c", 0.25, 0.25, 0.2439], ["Zn", "2a", 0.75, 0.25, 0], ["Zn", "2c", 0.25, 0.25, 0.6363], ["In", "2b", 0.75, 0.25, 0.5], ["In", "2c", 0.25, 0.25, 0.8752]], "relaxed_in": "r²SCAN", "starting_structure": "a calculated one from the Open Quantum Materials Database"}, "values": {"filled_shells": {"Ba 5p": {"electrons_per_atom": 6.0, "centre_eV": -13.59, "lower_mark_eV": -13.7, "upper_mark_eV": -13.1}, "Zn 3d": {"electrons_per_atom": 10.0, "centre_eV": -7.33, "lower_mark_eV": -7.6, "upper_mark_eV": -7.2}, "In 5s": {"electrons_per_atom": 1.5, "centre_eV": -5.35, "lower_mark_eV": -8.0, "upper_mark_eV": -2.0}, "In 5p": {"electrons_per_atom": 3.0, "centre_eV": -2.14, "lower_mark_eV": -6.5, "upper_mark_eV": -0.4}}, "states_at_the_fermi_level_per_eV_per_atom": 0.41, "mean_states_per_eV_per_atom_in_ranges_from_the_fermi_level": {"−1.5 to 0 eV": 0.52, "−0.3 to 0 eV": 0.46, "0 to 0.3 eV": 0.4, "0 to 1.5 eV": 0.29}, "shares_at_the_fermi_level_percent": {"In 5p": 52, "Ba 5d": 29, "In 5s": 4, "Zn 3d": 1, "the rest": 13}, "states_at_the_fermi_level_per_eV_per_atom_of_its_element": {"Ba 5d": 0.6, "Zn 3d": 0.01, "In 5s": 0.046, "In 5p": 0.54}}, "ground_state": {"method": "r²SCAN", "program": "our DFT code", "energy_above_hull_meV_per_atom": 49, "magnetic_order": "none"}, "notes_on_the_results": {"notes": ["Within 1.5 eV of the Fermi level the density of states, per eV and atom and averaged over about 0.1 eV, is highest (0.68) at −0.75 eV. It stays above half of that from −1.73 to +0.58 eV, which reaches beyond those 1.5 eV. Within 1.5 eV of the Fermi level it is lowest (0.16) at +1.25 eV.", "The remaining notes are on the crystal's structure and ground state.", "Another structure of this formula, one from OQMD in space group I4/mmm, lies 13 meV per atom below the crystal."]}, "run_times": {"this_property": ["Our DFT code, r²SCAN single point with density of states, 2 runs (10 atoms, 192 k-points, 1,176-point k-mesh for the density of states): 17 to 21 s each on 16 vCPUs (AMD EPYC).", "Of these, the runs added for the analysis of the shells (methods run: r²SCAN) used 5.6 vCPU-minutes.", "Of these, the runs added for the analysis of the Fermi level (methods run: r²SCAN) used 4.5 vCPU-minutes.", "A calculation may also rest on runs that weren't added for it."]}}